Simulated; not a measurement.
{"formula": "K2Sc2As2O", "space_group": "I4/mmm", "property": "band gap under pressure", "method": {"name": "r²SCAN, from cells of slightly less and more volume with the shape and atoms relaxed, at 0 K", "program": "dft", "known_error": "In our tests of r²SCAN on nine mostly stiff crystals without moments, the gap's dE/d ln V was on average 1.0 eV from the measured one and its dE/dP 7 meV per GPa, though a soft crystal's error per GPa can be many times that."}, "caution": "Some of these results are doubtful; see the notes after them.", "structure": {"cell": {"a": 4.36, "c": 16.939}, "sites": [["K", "4e", 0, 0, 0.1795], ["Sc", "4c", 0, 0.5, 0], ["As", "4e", 0, 0, 0.3935], ["O", "2a", 0, 0, 0]], "relaxed_in": "r²SCAN", "starting_structure": "a calculated one from the Alexandria database"}, "values": {"gap_slope_with_pressure_meV_per_GPa": -15.1, "gap_slope_with_log_volume_eV": 0.55, "least_direct_gap_slope_with_log_volume_eV": 1.03, "hydrostatic_bulk_modulus_GPa": 36.7}, "ground_state": {"method": "r²SCAN", "program": "dft", "energy_above_hull_meV_per_atom": 3, "band_gap_eV": 0.12, "magnetic_order": "none"}, "notes_on_the_results": {"notes": ["With 1% less and more volume (steps of 0.01 in ln V), and the shape and atoms relaxed, the pressure changes by +0.38 and −0.35 GPa, which is a bulk modulus of 36.7 GPa. Each 1% of volume changes a by 0.15% and c by 0.69%.", "The r²SCAN gap changes by −6 meV when squeezed and by +5 meV when stretched, so dE/d ln V is 0.55 eV and dE/dP is −15.1 meV per GPa.", "The least direct gap changes by −10 meV when squeezed and by +10 meV when stretched, so its dE/d ln V is 1.03 eV and its dE/dP is −28.1 meV per GPa.", "A slope of under 1 eV in the volume is within the method's error, so even its sign is unsure.", "The remaining notes are on the crystal's structure and ground state.", "In r²SCAN, a gap as narrow as this crystal's is often half the real one, or less."]}, "run_times": {"this_property": ["r²SCAN relaxation in a fixed cell, 5 runs (7 atoms, 243 k-points): from 10 s (2 steps) to 21 s (4 steps) on 4 vCPUs (Intel Xeon), summing to 65 s.", "r²SCAN single point with band energies, 3 runs (7 atoms, 147 k-points, bands at 89 k-points): 14 to 15 s each on 4 vCPUs (Intel Xeon), summing to 43 s.", "Together these used 7.2 vCPU-minutes."]}}